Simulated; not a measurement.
{"formula": "Cd2ZnS3", "space_group": "Imm2", "property": "point defect", "of": {"defect": "Li on Zn's site"}, "method": {"name": "DD-RSH-CAM supercell at one k-point, with the atoms held where r²SCAN left them after a search in PBEsol, and corrected for its size", "program": "VASP 6.6.1, with our DFT code for the band gap and the permittivities, and pydefect 0.10.1 for the correction", "known_error": "Four deep acceptors' levels were 0.4 to 1.2 eV deeper than measured."}, "notes": ["Charges from +3 to −1 were calculated, in a supercell of 48 atoms whose images lie 9.9 Å apart. There, at one mean-value k-point, away from Γ, VASP relaxed 15 defect structures with PBEsol, and then, with r²SCAN, the best at each charge that the defect held. A relaxation stops, often at its first step in the second functional, once it is predicted to gain under 4 meV more in the first or 8 meV in the second, and that gain is counted. One that runs out of steps may have up to 50 meV left. The size correction (after Kumagai and Oba) uses a static permittivity of 8.9 to 9.2 by axis.", "VASP then ran DD-RSH-CAM on four of the defect's structures and on the perfect cell, with the atoms held. Those are the states that were stable in r²SCAN or might become so, and the hybrid hasn't tested any other charge. The valence-band top is the perfect cell's highest level, moved by r²SCAN's step from its k-point to the true top, and the gap of 3.0 eV is DD-RSH-CAM's by our DFT code. DD-RSH-CAM's share of exact exchange falls from 100% at short range to 18% at long range, which is the inverse of the crystal's electronic permittivity, and is half way between at 0.4 Å.", "This Li has no valence electron left to give once the defect's charge is −1, so at +1 the further holes are on the host's atoms. Only the nearest neighbours are listed, so longer bonds may be left out.", "The remaining notes are on the crystal's structure and ground state.", "The gap in r²SCAN is typically 20 to 30% too narrow, by our tests."], "values": {"host_band_gap_eV": 2.96, "stable_charges": [1, -1], "transition_levels": [{"charges": "+1/-1", "above_valence_band_eV": 0.72, "below_conduction_band_eV": 2.24}]}, "structure": {"cell": {"a": 4.013, "b": 12.119, "c": 5.743}, "sites": [["Cd", "4d", 0, 0.3368, 0], ["Zn", "2a", 0, 0, 0.0013], ["S", "2b", 0, 0.5, 0.7219], ["S", "4d", 0, 0.1578, 0.7689]], "relaxed_in": "r²SCAN", "starting_structure": "a calculated one from the Alexandria database"}, "ground_state": {"method": "r²SCAN", "program": "our DFT code", "energy_above_hull_meV_per_atom": 12, "magnetic_order": "none"}, "notes_on_the_results": {"notes": ["As the Fermi level rises through the gap, the defect's charge goes from +1 to −1. (+1/−1) lies 0.72 eV above the valence-band top and 2.24 eV below the conduction-band bottom. It takes more than one electron at once (negative U), and there the charge 0 lies 0.38 eV higher.", "Counting from the valence-band top, the study from r²SCAN's energies, in HSE06's gap of 2.4 eV, has (+1/0) at 0.20 eV; (0/−1) at 0.26 eV. That puts (+1/0) 2.16 eV and (0/−1) 2.11 eV below HSE06's conduction-band bottom. That study's energy at a charge of 0 isn't plain r²SCAN's, whose self-interaction tends to spread a carrier. The trapped hole's energy is taken from its orbital, as calculated in the same structure without that carrier.", "At a charge of −1, it has 4 S at 2.38 to 2.44 Å, where Zn had 4 S at 2.33 to 2.37 Å. At a charge of +1, it has 4 S at 2.31 to 2.40 Å, where Zn had 4 S at 2.33 to 2.37 Å, and lies 0.5 Å off the site, and 2 S atoms have moved 0.9 Å off their sites, and two S have formed a bond of 2.10 Å."]}, "run_times": {"this_property": ["Our DFT code, r²SCAN DFPT permittivity and Born charges with their ground state (6 atoms, 120 k-points, 540-point k-mesh for the density and further k-points of its own for the field's response): 31 s on 16 vCPUs (AMD EPYC).", "Our DFT code, RPA@r²SCAN dielectric matrix at one q-point with its ground state (6 atoms, 9 k-points, 1,254 empty bands, 150 eV screening cutoff): 55 s on 16 vCPUs (Intel Xeon).", "Our DFT code, DD-RSH-CAM single point (6 atoms, 72 k-points): 26 s on 16 vCPUs (Intel Xeon).", "Our DFT code, r²SCAN single point (6 atoms, 64 k-points): 4 s on 4 vCPUs (Intel Xeon 6975P-C).", "Our DFT code, HSE06 single point (6 atoms, 72 k-points): 13 s on 16 vCPUs (AMD EPYC).", "Our DFT code, r²SCAN single point with band energies (6 atoms, 135 k-points, bands at 4 k-points): 7 s on 4 vCPUs (Intel Xeon 6975P-C).", "Our DFT code, r²SCAN DFPT Γ-point phonons, permittivity and Born charges with their ground state (6 atoms, 120 k-points, 540-point k-mesh for the density and further k-points of its own for the field's response): 2.2 min on 4 vCPUs (Intel Xeon 6975P-C).", "pydefect, finite-size charge corrections, 23 runs: 1 to 3 s each on 4 vCPUs (AMD EPYC), summing to 48 s.", "Its runs, timed or not, include those on the perfect crystal, and the semilocal search for the defect's structures."]}}